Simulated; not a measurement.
{"property": "core-level binding energies and their shifts (XPS)", "surface": "hydroxylated monoclinic HfO₂(001), with 7.6 bridging OH per nm²", "species": "N2O (nitrous oxide), adsorbed whole. Its O is bonded to 1 Hf of the surface.", "structure_from": "r²SCAN+rVV10 in our DFT code relaxed it, after a search with a learned potential. It's the lowest structure found in which the adsorbate stays whole, and its reactions, which may lead lower, weren't searched for. In that functional it lies at -0.41 eV from the clean slab and the free adsorbate.", "series": ["Core levels after adsorption of oxidants on hydroxylated monoclinic HfO₂(001), with 7.6 bridging OH per nm², changing the oxidant", "Core levels after adsorption of N2O on hydroxylated HfO₂, changing its form and face", "Core levels after adsorption of N2O on monoclinic HfO₂(001), changing how the surface is ended"], "slab": "The slab was cut from the bulk crystal, with 4 trilayers, of which the lowest is held. Water was split on it, at places that were sought with the learned potential PET-MAD and ranked in r²SCAN+rVV10. Its back has the same ending, which is held too. Here its cell has 16 H, 73 O, 32 Hf and 2 N in all, on 1.06 nm², which makes 0.95 of the added species per nm².", "definition": "A binding energy is the energy that takes one electron out of that atom's core shell, with the other electrons relaxed and the nuclei held, as in the main line of an X-ray photoelectron spectrum (XPS). It counts from the clean face's vacuum level, with the substrate's own lines held where they are on the clean face, as spectra are aligned in practice. A measured spectrum counts from the sample's Fermi level, and so lies several eV lower, so it's the distances between the lines here, the substrate's included, that compare with one. A shift is this line less the other, so that a positive one is a higher binding energy. Its initial-state part is the change in the depth of the shell's Kohn–Sham level without a hole, and its final-state part is the rest, which is negative where the hole is better screened. Satellites, multiplets and vibrations are left out.", "method": "Plane-wave PAW DFT in VASP 6.6.1, in r²SCAN, HSE06 and PBEsol, all on that one structure, with a cutoff of 450 eV, real-space projectors, Gaussian smearing of 0.05 eV, the Γ point, and the Coulomb kernel cut off across the vacuum. The PAW files are H, O, Hf_sv_GW and N_GW. Each energy is the difference of two self-consistent total energies, with and without the hole (ΔSCF). The hole is spherical and has no spin, and the rest of the core is frozen. The runs have no spin. The electron leaves the slab. Our own classical correction turns the thin slab, with a hole in every cell, into a thick solid with one hole. It treats the hole as a charge in a layered dielectric (after Komsa and Pasquarello, Phys. Rev. Lett. 110, 095505, 2013), whose permittivity is the slab's own answer to a field in r²SCAN. With a hole the bands' fillings are held, with few or no empty bands, so VASP's warnings of too few bands and of their order are expected. The energy is minimised until a step gains under 3 meV, or for at most 16 steps (twice, if those still gain over 30), in PBEsol from the ground state's orbitals, and then in each other functional from the last one's. That aims at the state which grows out of the ground state, though where the hole pulls an empty level down, electrons can drift into it. Charges are Bader's, from critic2, and count the hole's own. They're only a rough guide to a shift, since a hole makes its atom's basin swell, and the border between two atoms of one element moves easily. So a species' gain of Bader electrons overstates what the hole draws from the slab, most of all where its atom is bonded to the surface. A bond here is a distance within about 0.4 Å of the sum of two covalent radii.", "scale": "The calculation gives only differences, so each functional is made to match one measured line of each element, which no shift depends on: O 1s at 539.9 eV in H2O gas (as given by Ozaki et al., 2016); N 1s at 405.52 eV in NH3 gas (as given by Jana and Herbert, 2023); Hf 4f7/2 at 14.2 eV from the Fermi level in hafnium (as given by the X-Ray Data Booklet), with HSE06 made to match r²SCAN on HfCl4 gas instead. ", "known_errors": "Our lab check was on OH, water and small molecules on oxides, half of them on TiO₂. r²SCAN missed 14 measured shifts between two lines of one element in one sample by 0.30 eV on average, or 11% of their mean size (HSE06 by 0.31 eV and PBEsol by 0.29 eV), and by 1.1 at most, and had the right sign in 14 of the 14 of 0.2 eV or more. It missed 4 distances between lines of unlike elements by 0.34 eV on average, or 0.16% (HSE06 by 0.26 eV and PBEsol by 0.53 eV), and by 0.5 at most. That met our own marks. It had no case like this one, with such a species on this sort of substrate, so these values' errors may be larger. A transition metal's own line in a compound is less sure: r²SCAN missed 6 measured shifts of Ti, Cr, Fe and Co between gases by 0.45 eV on average, or 18% (HSE06 by 0.30 eV). The scale of Hf is set in a metallic crystal, and carries over to other materials less well. On such scales r²SCAN's binding energies of gases were off from measurements by -0.1 to +0.1 eV for Sn, -1.2 to -0.3 eV for Ti, -1.1 to -0.3 eV for Cr, +0.3 to +0.4 eV for Fe and +0.2 to +0.9 eV for Co (at most 0.3%), and no other element was tested. A distance between such a line and another element's has that error too, and shifts between like compounds should be surer. On the molecules by which we chose the PAW files, r²SCAN's shifts differed on average from those of all-electron PySCF, whose whole core relaxes, by 0.03 eV for O (2%; 8 molecules; 0.05 eV in the final-state part alone), 0.04 eV for N (1%; 8 molecules; 0.02 eV in the final-state part alone) and 0.04 eV for Hf (2%; 3 molecules; 0.25 eV in the final-state part alone). In tests on a few insulators and semiconductors, a line moved by 0.03 eV on average and 0.16 at most with the holes twice as far apart, at the same coverage (21 holes, in PBEsol); by 0.03 eV on average and 0.10 at most with a thicker slab (9 holes, in PBEsol); by 0.01 eV on average and 0.08 at most with a finer k-mesh (15 holes, in PBEsol); by 0.03 eV on average and 0.13 at most with a cutoff of 600 eV and exact projectors (9 holes, in r²SCAN). Between our thin slabs of one compound, the distance of the substrate's own lines from each other varies by up to about 0.4 eV (0.7 in SrTiO₃). No shift of a surface species from a free molecule was checked against measurements, and such a one also has the error of the face's vacuum level. The lines are for this coverage, and include the field of the species in the other cells. In three PBEsol tests outside metals, a quarter of the coverage moved a line by 0.14 to 0.37 eV, or 14 to 27% of the species' change to the vacuum level. A line also depends on its structure: bonds 0.02 Å shorter moved one molecule's Hf 4f by 0.22 eV.", "substrate": {"about": "Its own lines are of a hole on one atom near the clean slab's middle, which is only 5 Å under its outermost atoms, moved by their initial-state shifts to the mean of that element's atoms there.", "binding_energy_eV": {"Hf 4f7/2": {"r²SCAN": 21.39, "HSE06": 21.39, "PBEsol": 21.0}, "O 1s": {"r²SCAN": 535.3, "HSE06": 535.31, "PBEsol": 535.4}}, "standard_deviation_of_those_atoms'_levels_in_r²SCAN_eV": {"Hf": 0.03, "O": 0.16}, "electronic_permittivity_in_the_slab's_middle_in_r²SCAN": 4.3, "change_of_the_vacuum_level_from_the_clean_face's_in_r²SCAN_eV": -0.31}, "lines": [{"line": "O 1s", "atom": "O1", "which_is": "O in N2O, bonded to N, and to Hf of the surface", "atoms_like_it_with_itself": 1, "bond_lengths_ang": {"N": [1.19], "surface Hf": [2.59]}, "height_over_the_clean_face's_outermost_heavy_atom_ang": 1.1, "doubt": "Its energy was slow to settle, probably as electrons drifted into a level that the hole pulls down. So every functional's value may include some or all of that transfer, and a measured line may be split, or lie higher. ", "binding_energy_eV": {"r²SCAN": 540.99, "HSE06": 540.93, "PBEsol": 540.87}, "shifts": [{"from": "the substrate's own line", "eV": {"r²SCAN": 5.68, "HSE06": 5.62, "PBEsol": 5.46}, "initial-state_part_in_r²SCAN_eV": 3.86, "final-state_part_in_r²SCAN_eV": 1.82}, {"from": "free N2O's O bonded to N", "eV": {"r²SCAN": -0.82, "HSE06": -0.76, "PBEsol": -0.95}, "initial-state_part_in_r²SCAN_eV": 0.82, "final-state_part_in_r²SCAN_eV": -1.64}], "in_r²SCAN": {"bader_charge_without_and_with_the_hole_e": [-0.41, -0.24], "species'_gain_of_bader_electrons_with_the_hole": 0.15, "correction_for_the_hole's_images_already_included_eV": 3.43}}, {"line": "N 1s", "atom": "N2", "which_is": "N in N2O, bonded to N and O", "atoms_like_it_with_itself": 1, "bond_lengths_ang": {"N": [1.12], "O": [1.19]}, "height_over_the_clean_face's_outermost_heavy_atom_ang": 1.9, "binding_energy_eV": {"r²SCAN": null, "HSE06": null, "PBEsol": null}}, {"line": "N 1s", "atom": "N3", "which_is": "N in N2O, bonded to N", "atoms_like_it_with_itself": 1, "bond_lengths_ang": {"N": [1.12]}, "height_over_the_clean_face's_outermost_heavy_atom_ang": 2.6, "doubt": "Its energy was slow to settle, probably as electrons drifted into a level that the hole pulls down. So every functional's value may include some or all of that transfer, and a measured line may be split, or lie higher. ", "binding_energy_eV": {"r²SCAN": 407.34, "HSE06": 407.75, "PBEsol": 407.22}, "shifts": [{"from": "free N2O's N bonded to N", "eV": {"r²SCAN": -1.18, "HSE06": -0.97, "PBEsol": -1.25}, "initial-state_part_in_r²SCAN_eV": 0.82, "final-state_part_in_r²SCAN_eV": -2.0}], "in_r²SCAN": {"bader_charge_without_and_with_the_hole_e": [0.47, -0.2], "species'_gain_of_bader_electrons_with_the_hole": 0.31, "correction_for_the_hole's_images_already_included_eV": 3.32}}, {"line": "Hf 4f7/2", "atom": "Hf4", "which_is": "surface Hf bonded to 6 O, and to O of the species", "atoms_like_it_with_itself": 1, "bond_lengths_ang": {"O": [1.98, 2.05, 2.08, 2.14, 2.17, 2.22], "species O": [2.59]}, "height_over_the_clean_face's_outermost_heavy_atom_ang": -1.2, "binding_energy_eV": {"r²SCAN": 21.47, "HSE06": 21.47, "PBEsol": 21.09}, "shifts": [{"from": "the substrate's own line", "eV": {"r²SCAN": 0.07, "HSE06": 0.08, "PBEsol": 0.09}, "initial-state_part_in_r²SCAN_eV": -0.14, "final-state_part_in_r²SCAN_eV": 0.21}], "in_r²SCAN": {"bader_charge_without_and_with_the_hole_e": [2.62, 2.77], "correction_for_the_hole's_images_already_included_eV": 2.95}}], "agreement_of_the_functionals": {"shifts_whose_sign_they_agree_on": 3, "shifts_whose_sign_they_disagree_on": 0, "other_shifts_within_0.1_eV_of_zero_in_one_or_more": 1, "their_mean_span": "0.18 eV, or 9% of the shifts' mean size"}, "clean_face's_top_atoms'_binding_energies_in_r²SCAN_eV": ["O bonded to H and 2 Hf, 0.0 Å deep: 536.45", "Hf bonded to 6 O, 1.2 Å deep: 21.38", "Hf bonded to 7 O, 1.5 Å deep: 21.54", "O bonded to 2 Hf, 0.3 Å deep: 534.67", "O bonded to 3 Hf, 1.7 Å deep: 535.20", "O bonded to 4 Hf, 2.8 Å deep: 535.68", "O bonded to H and 2 Hf, 0.7 Å deep: 536.60"], "structure": {"about": "In Å, with z along the outward normal. The atoms with lines are numbered, and the rest of the species and the slab's nearest atoms follow.", "cell_ang": [[10.179, 0.0, 0.0], [0.0, 10.368, 0.0], [0.0, 0.0, 24.0]], "atoms": ["O1 0.00 0.00 0.00", "N2 -0.77 0.55 0.72", "N3 -1.48 1.06 1.41", "Hf4 -0.87 -0.78 -2.31", "O -2.36 0.21 -1.46", "O 0.38 0.74 -2.89", "O -1.42 -2.24 -3.68", "O -1.69 -2.37 -1.12", "O 0.97 -1.83 -1.86", "O -1.90 0.27 -3.97", "H 1.57 -1.25 -1.35", "H -1.98 2.93 -0.32", "H -1.12 -3.02 -0.71", "H -3.51 -1.13 -1.46", "O -1.64 2.78 -1.21", "O 2.88 0.28 -1.43", "Hf -2.95 1.74 -2.62", "Hf -2.93 -3.43 -2.60", "Hf -0.32 1.37 -4.88", "O -4.13 -1.80 -1.83", "Hf -2.55 -1.25 -5.32"]}, "run_times": ["the ground state of a slab in VASP, in PBEsol and then r²SCAN and then HSE06, with its answer to a field (123 atoms): 1,730 s on 16 vCPUs (Intel Xeon).", "a core hole of a slab in VASP, in PBEsol and then r²SCAN and then HSE06, 4 runs (123 atoms): 1,131 to 1,372 s each on 16 vCPUs (Intel Xeon).", "a core hole of a slab in VASP, in r²SCAN and then HSE06 (123 atoms): 1,431 s on 16 vCPUs (Intel Xeon)."]}